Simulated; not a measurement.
{"formula": "V2O5", "space_group": "C2/c", "property": "surface energy and band edges", "of": {"face": "(1 1 1)", "termination": "O, with O at 0.18 Å and O at 0.55 Å beneath it as cut"}, "method": {"name": "r²SCAN on a slab, with HSE06 for the band edges that are marked so", "program": "dft", "known_error": "In our tests on ten faces, ionisation energies were on average 0.4 eV off in HSE06 and 0.8 in r²SCAN, and up to 1.1 and 1.7 too low (MgO), and seven faces' affinities 0.3 and 0.4 eV off on average, and up to 0.9 and 1.2; the surface energy is untested."}, "notes": ["The cut breaks 13.4 V–O (2.01 to 2.20 Å) bonds per nm², for the two new faces together.", "The slab is bare and stoichiometric. A learned potential (PET-OMat) chose its cut and starting positions, from which r²SCAN relaxed it, with its middle held. A reconstruction may have been missed.", "The remaining notes are on the crystal's structure and ground state.", "A real form can lie above another if it is made at high pressure or temperature. DFT can also misrank two forms, as r²SCAN puts rutile above anatase, and hcp Co above bcc.", "The gap in r²SCAN is typically 20 to 30% too narrow, by our tests."], "caution": "Some of these results are doubtful; see the notes after them.", "structure": {"cell": {"a": 11.847, "b": 4.647, "c": 5.344, "beta": 103.82}, "sites": [["V", "8f", 0.1413, 0.239, 0.2401], ["O", "4e", 0, 0.1146, 0.25], ["O", "8f", 0.1094, 0.4378, 0.9822], ["O", "8f", 0.2039, 0.0679, 0.6327]], "relaxed_in": "r²SCAN", "starting_structure": "a calculated one from the Materials Project", "slab": {"atoms": 168, "thickness_A": 19.1, "surface_cell": {"a": 9.17, "b": 9.85, "gamma": 83.9}}}, "values": {"surface_energy_J_per_m2": 0.3, "ionisation_energy_eV": 7.93, "electron_affinity_eV": 6.29, "ionisation_energy_hse06_eV": 8.62, "electron_affinity_hse06_eV": 5.98, "gap_at_face_eV": 1.64, "tensile_surface_stress_averaged_over_directions_N_per_m": 0.3, "outer_atoms_move_out_from_slab_middle_A": {"O": {"least": 0.03, "greatest": 0.18}}}, "measured": ["Measured on V2O5 (Pmmn): electron affinity 6.46 eV."], "ground_state": {"method": "r²SCAN", "program": "dft", "energy_above_hull_meV_per_atom": 49, "magnetic_order": "none"}, "notes_on_the_results": {"notes": ["Relaxing doubles the face's cell.", "It moves O atoms by up to 1.9 Å, so the values are of a face that has rearranged, and may no longer end as it was cut.", "The remaining notes are on the crystal's structure and ground state.", "The crystal lies 49 meV per atom above another structure of this formula, one from our own calculations in space group P4/n."]}, "run_times": {"this_property": ["The learned potential PET-OMat, first guess at the structure, which DFT may not use (14 atoms): 12 s on 4 vCPUs (AMD EPYC).", "The learned potential PET-OMat, screening and relaxations of candidate slabs, 3 runs (at most 128 atoms): from 61 s (1 face) to 11 min (16 faces) on 16 vCPUs, summing to 15 min.", "r²SCAN relaxation in a fixed cell, 6 runs (cell with vacuum): from 12 s (28 atoms, 12 k-points, 7 steps) to 1.8 min (168 atoms, 4 k-points, 6 steps) on 16 vCPUs (AMD EPYC), summing to 4.8 min.", "r²SCAN single point, 10 runs: from 7 s (28 atoms, 60 k-points) to 79 s (168 atoms, 9 k-points, cell with vacuum) on 16 vCPUs (AMD EPYC), summing to 4.6 min.", "r²SCAN single point, 2 runs: 8 s (14 atoms, 100 k-points) and 9 s (28 atoms, 6 k-points, cell with vacuum) on 4 vCPUs (AMD EPYC).", "r²SCAN single point with band energies, 3 runs (cell with vacuum): from 25 s (42 atoms, 20 k-points, bands at 29 k-points) to 2.2 min (168 atoms, 9 k-points, bands at 14 k-points) on 16 vCPUs (AMD EPYC), summing to 4.2 min.", "r²SCAN single point with band energies, 2 runs (14 atoms, bands at 1 k-point): 5 s (64 k-points) and 6 s (60 k-points) on 4 vCPUs (AMD EPYC).", "HSE06 single point with band energies (14 atoms, 64 k-points, bands at 4 k-points): 21 s on 16 vCPUs (AMD EPYC).", "HSE06 single point (112 atoms, 4 k-points, cell with vacuum): 3.0 h on 32 vCPUs (AMD EPYC).", "HSE06 single point, 2 runs (6 k-points, cell with vacuum): 1.9 min (28 atoms) and 19 min (56 atoms) on 16 vCPUs (AMD EPYC).", "Together these used 110 vCPU-hours.", "These runs were for 3 cuts of its faces together."]}}